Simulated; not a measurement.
{"step": "Ir(acac)(CO)2* → Ir(CO)2* + acac*", "covered_by": "O*, 12 in the cell, or 7.4 a nm²", "abbreviations": {"acac": "acetylacetonate, C5H7O2"}, "face": "Ir(111)", "about": "Part of a network of reactions for the thermal atomic layer deposition of Ir on itself. The slab was cut from the crystal at rev-vdW-DF2's lattice (a = 3.859 Å), and is 11.1 Å thick, with its lowest 67% of atoms held. In rev-vdW-DF2's tests of this slab with Cl, CO and an adatom, a finer k-mesh than the energies' moved an energy of adsorption by up to 0.02 eV (1.0%), a wider cell (where the site was the same) by 0.05 eV (2.3%), and more held layers by 0.06 eV (2.9%), where the percentages are of those energies' mean size.", "method": "Plane-wave PAW DFT in our DFT code. rev-vdW-DF2 made the structures and vibrations, from starts that learned potentials proposed, and r²SCAN+rVV10, optB88-vdW and RPBE are single points on those structures. optB88-vdW is close kin to rev-vdW-DF2, so their agreement shows little. RPBE has no dispersion, so it binds large fragments too weakly, to the slab and to each other. A star marks what is adsorbed. Energies are electronic, with no zero-point energy unless they say so. PET-MAD ran with D3 dispersion. The slab is Ir150, with its lowest 100 atoms held, in a cell of 1.61 nm² by 30 Å, with a dipole correction. Its k-mesh is 2×2 shifted for structures and 3×3 shifted for energies, which are extrapolated from a Gaussian smearing of 0.2 eV. Each energy had a search for lower electronic states. rev-vdW-DF2's also tested for a magnet, and the other methods have spin only where it found one. In a bond or a structure the slab's atoms are marked (s) and the layer's (l), and z is from the slab's highest atom under the layer alone. Atoms count as bonded within 1.22 times the sum of their covalent radii plus 0.1 Å, and hollows of different stacking aren't told apart. Wavenumbers are with the slab held still, so by the reduced mass the stretch of a bond to one of its atoms is too low, by up to about half where that atom is much the lighter. The layer is held still too, so the stretch of a heavy atom's bond to one of its light atoms can be several times too low. The layer's copies are spectators, and whatever the equation names is added to them. Every structure has that same count, which stay whole on the slab but are arranged anew, and its energy is taken against the layer alone, as its own search arranged it, which needn't be the lowest way. What is added can squeeze the spectators into the rest of a small cell, which can cost more than on a wide face at this coverage. Only a metal atom that is added, bare or in a complex, may bond to spectators, and not if one of its ligands is their like. Any other bond to one counts as another species, and so as another step. Whether such a layer would form, or last at a process's temperature, isn't tested here. Each reactant and product is at its lowest found, in a cell of its own with the whole layer. But Ir(acac)(CO)2* was sought by landing the free molecule, so a lower form may lie behind a barrier. A path may pass through such a form, and the values still count from the given one.", "the_layer_alone_in_rev-vdW-DF2": {"copies_by_their_bonds": {"O to 3 Ir": 12}}, "search": "The learned potential PET-MAD began 64 scans, tried tops in 192 further arrangements of the spectators, and refined the lowest. Another search began from a low pose of Ir(acac)(CO)2* that DFT had relaxed. DFT tried only the lowest few paths, and a lower one may exist. Moves between sites, of the spectators too, are taken to be faster than the step.", "known_errors": ["Against 15 barriers of small molecules on Ru, Rh, Ir and NiAl, derived from measurements (three are those of functionals that match molecular beams, one of them RPBE), the mean absolute error was 0.41 eV (46% of the mean size) in rev-vdW-DF2, 0.50 (55%) in r²SCAN+rVV10, 0.35 (39%) in optB88-vdW and 0.16 (18%) in RPBE. On average rev-vdW-DF2 put the 7 from the gas 0.56 eV (77%) too low, the 5 splittings on the surface 0.29 eV (31%) too low and the 3 recombinations 0.28 eV (22%) too high. In rev-vdW-DF2, 29 differences between them of over 0.2 eV (0.87 on average) were 58% off, and 86% had the right sign. So rev-vdW-DF2 missed our pass mark (0.2 eV and 25%, with differences under 50% off and 85% right in sign). RPBE met it. Trends between faces are barely tested. No measured case had a halogen, a precursor or a large ligand, or was on Mo or a silicide.", "In all 26 whole reactions that were checked against tabulated enthalpies (of metal halides, carbonyls and RuO₄), all four methods put the way from the gaseous precursor to the film too far uphill, by a mean 1.6 to 1.9 eV a molecule (47% to 57% of the mean size). Their spread doesn't show this error, and how it's shared among the steps is unknown.", "That check is of clean faces. Among spectators only two values were checked, water's binding among O on Ru and CO's barrier to burning among O on Rh (with 0.44 of a layer, against the measured 0.5), and the mean absolute error was 0.18 eV (20% of the mean size) in rev-vdW-DF2, 0.33 (37%) in r²SCAN+rVV10, 0.18 (21%) in optB88-vdW and 0.27 (30%) in RPBE. These are too few for a pass.", "A lower arrangement may exist. A fragment that is no step's reactant has seldom had such a start.", "Of 161 random states and tops on covered faces, a search twice as long from another seed found one lower by over 0.1 eV for 29 (18%), by 1.12 eV at most, and only a higher one for 25. It found one for 1 of the 2 that had none.", "In 14 random cases with no spin in the narrower cells, VASP's r²SCAN+rVV10 gave the saddles' heights over their two ends within 0.008 eV of this program's on average (1.0% of their mean size), and 0.04 eV at worst."], "outcome": "The top is a saddle that was converged on DFT's forces, with a negative curvature along its mode. DFT relaxations from its two sides gave the structures before and after it. Those could stop at 0.05 eV/Å, so either may be a shelf and no true minimum. It's the highest point of a path of several stages, not all of which DFT followed.", "top_above_the_reactants_eV": {"covered": {"rev-vdW-DF2": 1.59, "r²SCAN+rVV10": 1.55, "optB88-vdW": 1.53, "RPBE": 1.91, "range": "0.38 eV, 23% of their mean size (0.06 eV without RPBE)"}, "clean": {"rev-vdW-DF2": 1.16, "r²SCAN+rVV10": 1.17, "optB88-vdW": 1.21, "RPBE": 1.47}}, "top_above_the_free_molecule_eV": {"covered": {"rev-vdW-DF2": -0.26, "r²SCAN+rVV10": -0.89, "optB88-vdW": -0.33, "RPBE": 2.32, "range": "3.21 eV, 338% of their mean size (0.63 eV without RPBE)", "signs": "differ, but only by RPBE's"}, "clean": {"rev-vdW-DF2": -1.83, "r²SCAN+rVV10": -2.4, "optB88-vdW": -1.79, "RPBE": 0.5}}, "rise_of_the_top_from_the_clean_face_eV": {"rev-vdW-DF2": 1.57, "r²SCAN+rVV10": 1.51, "optB88-vdW": 1.45, "RPBE": 1.82, "range": "0.37 eV, 23% of their mean size (0.12 eV without RPBE)", "signs": "agree"}, "entrance": "PET-MAD pressed the molecule through the layer onto the slab and lifted it off in several ways, and DFT relaxed only the highest point of the lowest one or two, with the height of its centre held and springs that keep its bonds from stretching far, which can raise it. A point whose layer then moved by over 0.8 Å is passed over, so the easiest way in may be lower. It lay 3.4 Å from the slab, and at -0.49 eV against the free molecule in rev-vdW-DF2. So no clear barrier over the gas was seen, but the potential may hide one further in.", "rates": {"about": "By transition-state theory, at kT/h over the highest in free energy of the top and the two sides, with no tunnelling, diffusion or count of equivalent paths. Where two fragments meet, a constant is per site, and is to be multiplied by both coverages. The adsorbate's atoms vibrate harmonically on a rigid slab, with imaginary modes and those under 50 cm⁻¹ raised to that, which understates the entropy of what is loosely bound. They leave out the layer's own vibrations and the entropy of its arrangements. The products apart have no energy here, so no rise to them is counted.", "°C": [200, 300, 400], "forward": {"rev-vdW-DF2_zero_point_change_to_the_top_eV": -0.06, "rev-vdW-DF2_prefactor_over_the_top_at_300_°C_per_s": "9.1e+12", "log10_rate_constant_per_s": {"rev-vdW-DF2": [-3.3, -0.4, 1.6], "r²SCAN+rVV10": [-2.9, -0.1, 1.9], "optB88-vdW": [-2.8, 0.0, 2.0], "RPBE": [-6.8, -3.3, -0.8], "range": [4.0, 3.3, 2.8], "range_without_RPBE": [0.5, 0.4, 0.4]}}, "from_the_gas": {"about": "Of an ideal gas that is trapped at every collision, and then either leaves or takes this step, on 15 sites a nm². It assumes a free way to where the path begins, which may be a ready hole in the layer, so the real chance may be orders of magnitude lower.", "collisions_per_site_and_s_at_10_Pa": [4300.0, 3900.0, 3600.0], "log10_chance_per_collision_if_the_way_in_is_free": {"rev-vdW-DF2": [-3.1, -3.5, -3.7], "r²SCAN+rVV10": [0.0, 0.0, 0.0], "optB88-vdW": [-2.3, -2.8, -3.2], "RPBE": [-30.6, -26.2, -23.0], "range": [30.6, 26.2, 23.0], "range_without_RPBE": [3.1, 3.5, 3.7]}}}, "in_rev-vdW-DF2": {"apart": {"Ir(acac)(CO)2*": "Ir to 3 Ir; C to 1 Ir (×2)"}, "along_the_path": {"before": {"eV_against_the_top_on_the_structures_mesh": -0.27, "parting_Ir1–O15_Å": 2.09, "bonded": "Ir to 1 Ir; O to 1 Ir (×2); C to 1 Ir"}, "top": {"eV_against_the_top_on_the_structures_mesh": 0.0, "parting_Ir1–O15_Å": 2.24, "bonded": "Ir to 2 Ir; O to 1 Ir (×2); C to 1 Ir"}, "after": {"eV_against_the_top_on_the_structures_mesh": -0.22, "parting_Ir1–O15_Å": 3.01, "bonded": "Ir to 3 Ir; O to 1 Ir (×2); C to 1 Ir"}}, "at_the_top": {"bonds_to_the_slab_Å": {"Ir1–Ir(s)": [2.54, 2.83], "O7–Ir(s)": [2.1], "O15–Ir(s)": [2.16], "C16–Ir(s)": [2.02]}, "own_bonds_Å": {"C2–C6": 1.5, "C6–O7": 1.27, "C6–C8": 1.43, "C8–C10": 1.38, "C10–C11": 1.49, "Ir1–O15": 2.24, "C10–O15": 1.33, "Ir1–C16": 2.0, "C16–O17": 1.18, "Ir1–C18": 1.84, "C18–O19": 1.16}, "bader_charge_e": -0.31, "bader_charges_e": {"Ir1": 0.44, "C2": 0.01, "C6": 0.8, "O7": -1.08, "C8": -0.01, "C10": 0.64, "C11": 0.02, "O15": -1.1, "C16": 0.83, "O17": -1.04, "C18": 0.93, "O19": -1.07}, "work_function_eV": {"the_layer_alone": 6.26, "with_it": 5.42}, "wavenumbers_cm-1": "76i 35 58 65 76 85 89 93 100 109 124 127 148 168 187 240 242 265 363 369 379 403 413 447 480 509 542 546 601 637 808 896 923 993 998 1004 1009 1157 1208 1320 1335 1345 1397 1406 1420 1426 1458 1544 1787 1975 2929 2935 2984 3009 3053 3058 3101", "to_the_nearest_spectators_Å": ["H5–O(l) 2.66", "O17–O(l) 2.72", "H12–O(l) 2.72"], "structure_Å": "Ir1 0.00 0.00 2.18; C2 1.01 5.42 3.88; H3 -0.07 5.65 3.88; H4 1.38 5.29 4.91; H5 1.53 6.28 3.42; C6 1.26 4.21 3.02; O7 0.48 4.12 2.01; C8 2.28 3.30 3.41; H9 2.92 3.64 4.23; C10 2.47 2.00 2.99; C11 3.47 1.10 3.63; H12 4.15 0.70 2.86; H13 2.96 0.22 4.07; H14 4.05 1.60 4.41; O15 1.72 1.44 2.05; C16 -1.19 1.60 2.01; O17 -1.68 2.18 2.92; C18 -0.76 -1.36 3.15; O19 -1.30 -2.19 3.76; Ir(s) -0.86 1.63 0.02; Ir(s) 0.55 -0.80 -0.17; Ir(s) 0.55 3.92 -0.07; Ir(s) 1.88 1.58 -0.10; O(l) 1.80 7.85 1.29; O(l) -3.57 3.14 1.22; O(l) 4.56 -1.44 1.24"}}, "notes": ["In RPBE the reactant lies above the free molecule at this structure, so barriers and rates from that state mean little there."], "run_times": ["a search for a fragment's layers with the learned potential PET-MAD (179 atoms): 2,130 s on 16 vCPUs (AMD EPYC).", "anneals by molecular dynamics, and relaxations with a learned potential, and not DFT (162 atoms): 146 s on one shared H100.", "relaxations with a learned potential, and not DFT (162 atoms): 1 s on one shared H100.", "rev-vdW-DF2 relaxation of a slab in our DFT code, 4 runs (162 atoms): 179 to 242 s each on 16 vCPUs (AMD EPYC).", "a run of our DFT code that needed more memory, 3 runs (162 to 181 atoms): 199 to 470 s each on 16 vCPUs (AMD EPYC, Intel Xeon).", "rev-vdW-DF2 single point on a slab in our DFT code, with a search for lower electronic states, 3 runs (162 to 181 atoms): 805 to 4,320 s each on 32 vCPUs (Intel Xeon).", "a search for a fragment's poses with the learned potential PET-MAD (169 atoms): 3,458 s on 16 vCPUs (AMD EPYC).", "a search for a step's saddles with the learned potential PET-MAD, 3 runs (169 to 181 atoms): 4,315 to 15,003 s each on 16 vCPUs (AMD EPYC, Intel Xeon).", "a search for a fragment's poses among spectators with the learned potential PET-MAD (181 atoms): 2,029 s on 16 vCPUs (Intel Xeon).", "rev-vdW-DF2 search for a saddle and its ends in our DFT code, with the learned potential PET-MAD choosing the steps, 2 runs (181 atoms): 3,616 to 7,341 s each on 16 vCPUs (AMD EPYC, Intel Xeon).", "r²SCAN+rVV10 single point on a slab in our DFT code, with a search for lower electronic states, 2 runs (162 to 181 atoms): 582 to 1,082 s each on 16 vCPUs (AMD EPYC).", "optB88-vdW single point on a slab in our DFT code, with a search for lower electronic states, 2 runs (162 to 181 atoms): 255 to 315 s each on 16 vCPUs (AMD EPYC).", "RPBE single point on a slab in our DFT code, with a search for lower electronic states, 2 runs (162 to 181 atoms): 204 to 226 s each on 16 vCPUs (AMD EPYC, Intel Xeon).", "rev-vdW-DF2 single point on a slab in our DFT code, with a search for lower electronic states (162 atoms): 308 s on 16 vCPUs (Intel Xeon).", "rev-vdW-DF2 force constants of an adsorbate by finite differences in our DFT code, 4 runs (181 atoms): 1,398 to 3,770 s each on 16 vCPUs (AMD EPYC, Intel Xeon)."]}